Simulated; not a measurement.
{"formula": "SrPt4B", "space_group": "P6/mmm", "property": "relaxed structure and formation energy", "method": {"name": "r²SCAN", "program": "our DFT code", "known_error": "On alloys and other crystals with few anions or none in our tests, it missed measured formation enthalpies by 0.05 eV per atom and volumes by 1.5% on average. Its competing phases and elements may have used any of our builds. Put on one zero, their energies agreed within 0.13 meV per atom in nine of ten, but about one magnetic run in fifty ended in another state."}, "notes": ["A learned potential took the relaxation's first steps, and DFT finished it. No distortion of lower symmetry was looked for, except any that an order of spins or orbitals brings, so the crystal may be unstable against one.", "The values with spin–orbit coupling rest on a further run, with no atom moved. All the others leave it out. In our tests on six compounds, our DFT code and VASP differed by 0.01 eV per atom on average in the coupling's effect on the formation energy.", "The hull is built from a list of measured and predicted phases of these elements, in the same method. Most of those were relaxed by a learned potential and then loosely by DFT, which in a few left the potential's cell as it was.", "In our tests the cohesive energies of 22 transition metals missed by 0.4 eV per atom on average, and a compound carries its elements' errors in proportion.", "The states at the Fermi level are averaged over about 0.1 eV.", "A label such as Sr1 counts that element's sites, in the structure's order.", "The formation energy is relative to fcc Sr (ferromagnetic in r²SCAN, unlike the real metal; the moments lower that metal by about 8 meV per Sr atom), fcc Pt and α-rhombohedral B."], "caution": "Some of these results are doubtful; see the notes after them.", "structure": {"cell": {"a": 5.544, "c": 7.534}, "sites": [["Sr", "1a", 0, 0, 0], ["Sr", "1b", 0, 0, 0.5], ["Pt", "2c", "1/3", "2/3", 0], ["Pt", "6i", 0.5, 0, 0.3018], ["B", "2d", "1/3", "2/3", 0.5]], "relaxed_in": "r²SCAN", "before_relaxation": {"source": "a calculated one, made by putting other elements into a structure from the Materials Project or the Crystallography Open Database and relaxing it with the learned potential PET-OMat", "space_group": "P6/mmm", "cell": {"a": 5.593, "c": 7.548}, "sites": [["Sr", "1a", 0, 0, 0], ["Sr", "1b", 0, 0, 0.5], ["Pt", "2c", "1/3", "2/3", 0], ["Pt", "6i", 0.5, 0, 0.3015], ["B", "2d", "1/3", "2/3", 0.5]]}}, "values": {"formation_energy_eV_per_atom": -0.707, "energy_above_hull_meV_per_atom": 0, "cohesive_energy_eV_per_atom": 5.82, "band_gap_eV": 0.0, "states_at_fermi_level_per_eV_per_atom": 0.44, "unenhanced_sommerfeld_coefficient_mJ_per_K2_per_mol_of_atoms": 1.05, "density_g_per_cm3": 14.55, "volume_Å3_per_atom": 16.71, "magnetic_order": "none", "formation_energy_with_spin_orbit_eV_per_atom": -0.674, "band_gap_with_spin_orbit_eV": 0.0, "states_at_fermi_level_with_spin_orbit_per_eV_per_atom": 0.44, "dimensions_of_bonding": 3, "is_polar": false, "nearest_neighbours_Å": {"Pt–B": 2.19, "Pt–Pt": 2.77, "Sr–Pt": 3.15}, "neighbours": {"Sr1": "18 Pt (6 at 3.20 and 12 at 3.59 Å) and 2 Sr at 3.77 Å", "Sr2": "12 Pt at 3.15 Å, 6 B at 3.20 Å and 2 Sr at 3.77 Å", "Pt1": "9 Pt (6 at 2.78 and 3 at 3.20 Å) and 3 Sr at 3.20 Å", "Pt2": "2 B at 2.19 Å (94° apart), 7 Pt (4 at 2.77, 2 at 2.78 and 1 at 2.99 Å) and 4 Sr (2 at 3.15 and 2 at 3.59 Å)", "B": "6 Pt at 2.19 Å and 3 Sr at 3.20 Å"}, "lowest_mixture_of_other_formulas": [{"formula": "SrPt6B2", "space_group": "P6/mmm", "share_of_atoms": 0.75, "formation_energy_eV_per_atom": -0.614, "structure_is_by_analogy": true}, {"formula": "SrPt2", "space_group": "Fd-3m", "share_of_atoms": 0.25, "formation_energy_eV_per_atom": -0.946, "structure_is_from": "the Materials Project"}], "energy_above_that_mixture_meV_per_atom": -10}, "notes_on_the_results": {"notes": ["Another structure of this formula, one built by analogy with a form of SrPd₄B, in space group Pnma, lies 2 meV per atom above the crystal, which counts as a tie, and has nearly the same volume.", "No lower state came from starting with parallel or opposed spins."]}, "run_times": {"relaxation_and_ground_state": ["The learned potential PET-MAD, first guess at the structure, which DFT may not use (12 atoms): 9 s on 4 vCPUs (Intel Xeon).", "Our DFT code, r²SCAN single point, 10 runs (12 atoms): from 10 s (240 k-points, light settings) to 23 s (245 k-points, spin-polarised, light settings) on 4 vCPUs (AMD EPYC), summing to 2.7 min.", "Our DFT code, r²SCAN single point, 4 runs (24 atoms, spin-polarised, light settings): from 9 s (147 k-points) to 24 s (120 k-points) on 16 vCPUs (AMD EPYC), summing to 70 s.", "Our DFT code, r²SCAN relaxation, 2 runs (12 atoms): 7 s (245 k-points, 5 steps) and 11 s (567 k-points, 4 steps) on 16 vCPUs (AMD EPYC).", "Our DFT code, r²SCAN single point with band energies (12 atoms, 294 k-points, bands at 109 k-points): 10 s on 16 vCPUs (AMD EPYC).", "Our DFT code, r²SCAN single point with density of states (12 atoms, 108 k-points, 864-point k-mesh for the density of states): 25 s on 4 vCPUs (AMD EPYC).", "Our DFT code, r²SCAN+SOC single point with density of states (12 atoms, 108 k-points, 864-point k-mesh for the density of states): 23 s on 16 vCPUs (AMD EPYC).", "Together these used 45 vCPU-minutes."]}}